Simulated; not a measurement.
{"formula": "Mg3Ti9O20", "space_group": "P1", "property": "magnetic ground state among collinear orders", "method": {"name": "r²SCAN+U (U = 1.4 eV on Ti)", "program": "dft", "known_error": "On oxides and halides with a U in our tests, it told rightly whether a magnet has a net moment or is an antiferromagnet in 158 of 184, missed measured ordered moments by 0.3 μB on average, and gave an order to 10 of 11 that really have none. Its competing phases and elements may have used one too. Put on one zero, their energies agreed within 0.13 meV per atom in nine of ten, but about one magnetic run in fifty ended in another state."}, "notes": ["The moments are spins alone, and a site's is that within a sphere whose radius is about 0.4 of its atom's shortest bond.", "A label such as Ti17 counts that element's sites, in the structure's order.", "A U can give moments to a compound with one d electron that really has none, as it does the metal SrVO₃, and VO₂, whose ions really pair.", "With a U, an order of the d orbitals can distort a crystal far more than it really does."], "caution": "Some of these results are doubtful; see the notes after them.", "values": {"magnetic_order": "ferrimagnetic", "kind_of_order_is_decided_in_this_method": false, "net_moment_μB_per_formula_unit": 1.0, "magnetisation_T": 0.032, "site_moments_μB": {"Ti17": 0.62, "Ti18": -0.63, "Ti13": 0.07, "Ti1": 0.08, "Ti8": 0.05, "Ti3": 0.05, "Ti12": 0.55, "Ti15": 0.55, "O33": -0.04, "O40": -0.04}, "list_of_orders": [{"order": "spins opposed in half of the Ti–Ti pairs at 5.23 Å and half at 7.45 Å (0.6 μB on only 1/3 of the Ti)", "energy_meV_per_magnetic_atom": -2.0}, {"order": "parallel spins (0.6 μB on only 1/3 of the Ti)", "energy_meV_per_magnetic_atom": 0}, {"order": "spins opposed in all of the Ti–Ti pairs at 5.23 Å and none at 7.45 Å (0.6 μB on only 1/3 of the Ti)", "energy_meV_per_magnetic_atom": 2.0}, {"order": "spins opposed in all of the Ti–Ti pairs at 5.23 Å and all at 7.45 Å (0.6 μB on only 1/3 of the Ti)", "energy_meV_per_magnetic_atom": 2.4}]}, "structure": {"cell": {"a": 7.464, "b": 10.467, "c": 10.699, "alpha": 97.25, "beta": 105.42, "gamma": 109.82}, "sites": [["Mg", "1a", 0, 0, 0], ["Mg", "1a", 0.0007, 0.4993, 0.9992], ["Mg", "1a", 0.4435, 0.3324, 0.5002], ["Mg", "1a", 0.4464, 0.8339, 0.5004], ["Mg", "1a", 0.5001, 0.2495, 0.0013], ["Mg", "1a", 0.502, 0.7504, 0.0006], ["Ti", "1a", 0.0738, 0.2095, 0.8181], ["Ti", "1a", 0.0762, 0.7061, 0.8194], ["Ti", "1a", 0.1909, 0.0347, 0.3139], ["Ti", "1a", 0.1907, 0.5324, 0.314], ["Ti", "1a", 0.2556, 0.2972, 0.1835], ["Ti", "1a", 0.2569, 0.8005, 0.1849], ["Ti", "1a", 0.3756, 0.6269, 0.6867], ["Ti", "1a", 0.3783, 0.1263, 0.6864], ["Ti", "1a", 0.5697, 0.4558, 0.8144], ["Ti", "1a", 0.5749, 0.958, 0.8182], ["Ti", "1a", 0.6856, 0.7823, 0.3123], ["Ti", "1a", 0.6867, 0.285, 0.3163], ["Ti", "1a", 0.7551, 0.0503, 0.1828], ["Ti", "1a", 0.7576, 0.5464, 0.1807], ["Ti", "1a", 0.8704, 0.3765, 0.6842], ["Ti", "1a", 0.8737, 0.8768, 0.6881], ["Ti", "1a", 0.9443, 0.0793, 0.5003], ["Ti", "1a", 0.9494, 0.5853, 0.5002], ["O", "1a", 0.0068, 0.8526, 0.862], ["O", "1a", 0.008, 0.3519, 0.8653], ["O", "1a", 0.0335, 0.1341, 0.1865], ["O", "1a", 0.0362, 0.6366, 0.1852], ["O", "1a", 0.0966, 0.0381, 0.684], ["O", "1a", 0.1014, 0.5479, 0.6836], ["O", "1a", 0.1425, 0.9217, 0.1361], ["O", "1a", 0.1444, 0.4226, 0.1375], ["O", "1a", 0.2068, 0.6889, 0.9975], ["O", "1a", 0.2091, 0.1892, 0.0027], ["O", "1a", 0.2311, 0.1392, 0.4998], ["O", "1a", 0.2405, 0.6451, 0.5007], ["O", "1a", 0.2995, 0.409, 0.3633], ["O", "1a", 0.3056, 0.9108, 0.3617], ["O", "1a", 0.3488, 0.7932, 0.8132], ["O", "1a", 0.3496, 0.2922, 0.8162], ["O", "1a", 0.403, 0.1967, 0.3157], ["O", "1a", 0.4124, 0.6981, 0.314], ["O", "1a", 0.4364, 0.4777, 0.638], ["O", "1a", 0.4448, 0.9802, 0.6381], ["O", "1a", 0.5065, 0.6039, 0.8635], ["O", "1a", 0.507, 0.1038, 0.8638], ["O", "1a", 0.5343, 0.8821, 0.1861], ["O", "1a", 0.5365, 0.3869, 0.1892], ["O", "1a", 0.5868, 0.2887, 0.684], ["O", "1a", 0.5991, 0.7918, 0.6875], ["O", "1a", 0.6438, 0.1699, 0.1354], ["O", "1a", 0.6445, 0.6713, 0.1384], ["O", "1a", 0.7074, 0.9381, 0.999], ["O", "1a", 0.7088, 0.4402, 0.002], ["O", "1a", 0.7372, 0.4045, 0.5003], ["O", "1a", 0.7403, 0.892, 0.5004], ["O", "1a", 0.8048, 0.1548, 0.3649], ["O", "1a", 0.8063, 0.6622, 0.3662], ["O", "1a", 0.8465, 0.5417, 0.8122], ["O", "1a", 0.8496, 0.0398, 0.8135], ["O", "1a", 0.9116, 0.9459, 0.3164], ["O", "1a", 0.9189, 0.4567, 0.3168], ["O", "1a", 0.9384, 0.7285, 0.6341], ["O", "1a", 0.9427, 0.2235, 0.636]], "relaxed_in": "r²SCAN+U (U = 1.4 eV on Ti)", "starting_structure": "a calculated one from the Materials Project"}, "ground_state": {"method": "r²SCAN+U", "program": "dft", "energy_above_hull_meV_per_atom": 0}, "notes_on_the_results": {"notes": ["As its structure relaxed, its spins took another pattern, or gathered on other atoms, than in any order that was first compared. In most such crystals with a gap, another of our runs found a state with parallel spins that lay nearly as low, or lower. So its lead over parallel spins may not measure their coupling, and the kind of order isn't decided.", "By their coarse meshes of k-points, the list's energies can be several meV off.", "The crystal's relaxation began in space group Cm with 32 atoms in the primitive cell, and didn't keep that symmetry.", "Spins are opposed in all of the Ti12–Ti18 pairs at 3.13 Å and in all of the Ti15–Ti18 pairs at 3.13 Å. The pairs that O bridges at over 140° are Ti–O–Ti at 3.75 Å (151°), all parallel.", "This is the lowest state found from 18 collinear starts. The list's distances and energies, per magnetic atom, are from rougher runs with fewer k-points, on the structure relaxed from parallel spins. The order that ends lowest has all at 3.14 Å, all at 5.23 Å and none at 7.45 Å opposed. With the two compared states relaxed and with the full k-points, this state lies 22 meV per magnetic atom below parallel spins. The order that is lowest in the list ends 19.9 meV per magnetic atom above this one. The list leaves out further states, from +4.4 up. The atoms that count as magnetic here are 2/9 of the Ti.", "This order ends lower than any in the list, after a relaxation that shifts atoms by up to 0.10 Å.", "The electrons with a U may settle in several states, and this is the lowest that a search found in this cell. The orbitals with a U have less symmetry than the starting structure, and the atoms were free to follow."]}}